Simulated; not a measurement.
{"formula": "Ti2AlC", "space_group": "R-3m", "property": "optical response and colour of a metal", "method": {"name": "r²SCAN", "program": "dft", "known_error": "In our tests on 21 metals, its reflectance near 633 nm missed the measured one by 4 percentage points in the median, but by 19 to 28 in copper, TiN and AuAl₂, and in an earlier test by 38 in VN."}, "notes": ["The spectrum is that of independent particles, without local fields or spin–orbit coupling. The free electrons' damping isn't calculated, but taken as 0.1 eV. The transitions between bands are smeared by 0.1 eV, and their lifetimes, which would smooth peaks and dips, are left out.", "A reflectance is a flat surface's at normal incidence, and the colour is that of its mirror reflection in daylight. They and ε are means over polarisations. The film is free-standing and has that mean ε, and the sunlight is AM1.5G. The sphere is far smaller than the wavelength, and a value for a range is a mean over photon energy.", "The lowest plasmon is taken as the first energy at which ε₁ rises through zero with an ε₂ under 2, or under 5 if that zero is sharp. The strongest peak of energy loss can lie far higher. Over 8 eV ε₁ often grazes zero, so the plasmon can be many eV wide, and another zero could have counted. Its energy hasn't been tested against measurement."], "caution": "The crystal's structure or ground state is in some doubt; see the notes after the results.", "structure": {"cell": {"a": 3.056, "c": 20.656}, "sites": [["Ti", "6c", 0, 0, 0.2221], ["Al", "3a", 0, 0, 0], ["C", "3b", 0, 0, 0.5]], "relaxed_in": "r²SCAN", "starting_structure": "a calculated one from the Alexandria database"}, "values": {"unscreened_plasma_energy_of_free_electrons_eV": 3.72, "least_unscreened_plasma_energy_over_polarisations_eV": 1.98, "polarisation_of_plasmon_and_onset": "across c", "lowest_plasmon_eV": 16.48, "interband_onset_eV": null, "reflectance_percent": {"450 nm": 50, "550 nm": 51, "633 nm": 51, "650 nm": 51}, "permittivity_at_633_nm": {"ε1": 6.8, "ε2": 21}, "interband_ε2": {"0.5 eV": 33, "0.75 eV": 35, "1 eV": 27, "1.25 eV": 19, "1.5 eV": 19, "2 eV": 21, "3 eV": 16, "5 eV": 9.5}, "colour_CIELAB": {"L*": 77, "a*": 0, "b*": 1, "C*": 1}, "sunlight_absorbed_by_an_opaque_piece_percent": 47, "daylight_through_a_10_nm_film_percent": 22, "width_of_hyperbolic_range_eV": 0.0, "absorption_of_a_small_sphere_in_water_um2_per_um3": {"400 to 700 nm": 13, "700 to 1350 nm": 5.3}, "mean_interband_ε2_from_800_to_2500_nm": 26}, "ground_state": {"method": "r²SCAN", "program": "dft", "energy_above_hull_meV_per_atom": 47, "magnetic_order": "none"}, "notes_on_the_results": {"notes": ["The free electrons' plasma energy is 3.72 eV (4.3 across c and 2.0 along c). The plasmon is given for light polarised across c, where the crystal conducts best. That polarisation's ε₁ first rises through zero at 1.21 eV, but with an ε₂ of 21 that is too damped to count as a plasmon. The lowest zero that is sharp, or has little loss, is the plasmon at 16.48 eV.", "Up to 8 eV, the mean ε₂ of the transitions between bands has local peaks of 35 at 0.7 eV, 21 at 1.9 eV, 14 at 4.4 eV and 11 at 6.5 eV. For light polarised across c, the ε₂ of the transitions between bands is already over 1 at 0.3 eV, the lowest energy that is looked at, so no onset is given. A clear window, in which it stays under 1 just above the plasmon, is looked for only where the plasmon lies under 5 eV.", "The absorption of a small sphere of it in water has no strong, clear peak between 0.5 and 5 eV, but rises to 55 μm² per μm³ by 5 eV. The sphere's plasmon needs ε₁ near −3.5 and a small ε₂.", "From 0.3 eV, the lowest energy that is looked at, to 1.21 eV, ε₁ is negative for one polarisation and positive for another, and that is the widest of several such stretches. But to count as hyperbolic it has to be larger in size than ε₂ in both, and no such range is 0.05 eV wide. Within that stretch it comes nearest at 0.52 eV, where ε is −29 + 45i across c and 22 + 38i along c.", "The remaining notes are on the crystal's structure and ground state.", "The crystal lies 47 meV per atom above another structure of this formula, one from the Materials Project in space group P6_3/mmc."]}, "run_times": {"this_property": ["r²SCAN single point with independent-particle optics (4 atoms, 1,323 k-points, 28 empty bands): 3.7 min on 4 vCPUs (AMD EPYC)."]}}